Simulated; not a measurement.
{"formula": "CuCoSnS4", "space_group": "Imma", "property": "spin–orbit splittings at the band edges", "method": {"name": "r²SCAN with spin–orbit coupling", "program": "dft", "known_error": "In our tests on 11 semiconductors with no atom heavier than tellurium, r²SCAN's split-off energies were typically 5% under the measured ones (in Carrier and Wei, arXiv:cond-mat/0403409), while its gaps are usually too narrow, and its spin splittings have had only one test against measurement (Sakano et al., arXiv:1205.3005)."}, "notes": ["The bands, and so the gap, were made self-consistent with spin–orbit coupling, with no atom moved.", "The crystal has an inversion, which with time reversal keeps every level twofold, so no band's spins are split.", "Coordinates of k are in the reciprocal axes of the conventional cell.", "The remaining notes are on the crystal's structure and ground state.", "r²SCAN puts Cu's and Ag's filled d levels too high, so such a compound's gap is typically 0.6 to 1.1 eV too narrow, and can close."], "values": {"r²SCAN_gap_without_the_coupling_eV": 0.57, "r²SCAN_gap_with_the_coupling_eV": 0.56, "valence_top_at": "near k = (0, 0, 0.17)", "conduction_bottom_at": "near k = (0.42, 0.53, 0)", "valence_spin_splitting_meV": 0, "valence_spin_splitting_coefficient_α_eV_Å": 0, "conduction_spin_splitting_meV": 0, "conduction_spin_splitting_coefficient_α_eV_Å": 0}, "structure": {"cell": {"a": 7.002, "b": 7.135, "c": 9.988}, "sites": [["Cu", "4e", 0, 0.25, 0.6321], ["Co", "4c", 0.25, 0.25, 0.25], ["Sn", "4a", 0, 0, 0], ["S", "8h", 0, 0.0318, 0.2519], ["S", "8i", 0.2454, 0.25, 0.4804]], "relaxed_in": "r²SCAN", "starting_structure": "a calculated one from the Alexandria database"}, "ground_state": {"method": "r²SCAN", "program": "dft", "energy_above_hull_meV_per_atom": 3, "magnetic_order": "none"}, "notes_on_the_results": {"notes": ["Without the coupling, neither edge is a threefold level that lies clear of the other bands, so no split-off energy is given."]}, "run_times": {"this_property": ["r²SCAN+SOC single point with band energies (14 atoms, 72 k-points, with a search for the band edges over many further k-points): 21 s on 16 vCPUs (AMD EPYC)."]}}